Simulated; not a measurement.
{"formula": "Cs2ThSe3", "space_group": "C2/m", "property": "spin–orbit splittings at the band edges", "method": {"name": "r²SCAN with spin–orbit coupling", "program": "dft", "known_error": "In our tests on 11 semiconductors with no atom heavier than tellurium, r²SCAN's split-off energies were typically 5% under the measured ones (in Carrier and Wei, arXiv:cond-mat/0403409), while its gaps are usually too narrow, and its spin splittings have had only one test against measurement (Sakano et al., arXiv:1205.3005)."}, "notes": ["The bands, and so the gap, were made self-consistent with spin–orbit coupling, with no atom moved.", "The crystal has an inversion, which with time reversal keeps every level twofold, so no band's spins are split.", "Coordinates of k are in the reciprocal axes of the conventional cell.", "The remaining notes are on the crystal's structure and ground state.", "The gap in r²SCAN+rVV10 is typically 20 to 30% too narrow, by our tests."], "values": {"r²SCAN_gap_without_the_coupling_eV": 2.81, "r²SCAN_gap_with_the_coupling_eV": 2.79, "valence_top_at": "Γ", "conduction_bottom_at": "zone-boundary point k = (0.5, 0.5, −0.5)", "valence_spin_splitting_meV": 0, "valence_spin_splitting_coefficient_α_eV_Å": 0, "conduction_spin_splitting_meV": 0, "conduction_spin_splitting_coefficient_α_eV_Å": 0}, "structure": {"cell": {"a": 7.92, "b": 13.638, "c": 8.729, "beta": 107.68}, "sites": [["Cs", "2a", 0, 0, 0], ["Cs", "2d", 0, 0.5, 0.5], ["Cs", "4g", 0, 0.3524, 0], ["Th", "4h", 0, 0.1682, 0.5], ["Se", "4i", 0.1788, 0, 0.6923], ["Se", "8j", 0.2365, 0.1947, 0.299]], "relaxed_in": "r²SCAN+rVV10", "starting_structure": "a calculated one from the Alexandria database"}, "ground_state": {"method": "r²SCAN+rVV10", "program": "dft", "energy_above_hull_meV_per_atom": 0, "magnetic_order": "none"}, "notes_on_the_results": {"notes": ["Without the coupling, neither edge is a threefold level that lies clear of the other bands, so no split-off energy is given."]}, "run_times": {"this_property": ["r²SCAN single point, 2 runs (12 atoms): 22 s (3×3×3 k-mesh) and 52 s (100 k-points) on 4 vCPUs (Intel Xeon).", "r²SCAN single point with band energies, 2 runs (12 atoms, 3×3×3 k-mesh): 19 s (bands at 53 k-points) and 26 s (bands at 77 k-points) on 16 vCPUs (Intel Xeon).", "r²SCAN single point with band energies (12 atoms, 3×3×3 k-mesh, bands at 30 k-points): 54 s on 4 vCPUs (Intel Xeon).", "r²SCAN+SOC single point with band energies (12 atoms, 3×3×3 k-mesh, with a search for the band edges over many further k-points): 34 s on 16 vCPUs (Intel Xeon).", "Together these used 30 vCPU-minutes."]}}